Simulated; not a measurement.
{"formula": "Mg3PtAu", "space_group": "Fmmm", "property": "plasma frequency and Fermi velocity", "method": {"name": "r²SCAN", "program": "The DFT code and BoltzTraP2 26.3.1", "known_error": "In our tests on 28 metals, its plasma frequencies missed the measured ones by 13% in the median and were mostly too high, most of all in the magnets Fe and FeSn, at 1.7 and 2.6 times the measured."}, "notes": ["BoltzTraP2 interpolated the bands from 3780 irreducible k-points. The sums over the Fermi surface are at 300 K, without spin–orbit coupling. The plasma frequency is Drude's, unscreened. All electrons are taken to have one mean free path λ, which isn't calculated. Correlations that make electrons heavier are left out."], "values": {"plasma_frequency_eV": 5.74, "rms_fermi_velocity_1e5_m_per_s": 8.19, "resistivity_times_mean_free_path_1e-16_ohm_m2": 13.1, "lowest_plasma_frequency_eV": 5.47, "highest_plasma_frequency_eV": 5.98, "resistivity_times_mean_free_path_along_best_axis_1e-16_ohm_m2": 12.2, "resistivity_times_mean_free_path_along_worst_axis_1e-16_ohm_m2": 14.2}, "structure": {"cell": {"a": 5.741, "b": 8.632, "c": 14.903}, "sites": [["Mg", "8i", 0, 0, 0.1937], ["Mg", "16m", 0, 0.1919, 0.3977], ["Pt", "8f", 0.25, 0.25, 0.25], ["Au", "8g", 0.2307, 0, 0]], "relaxed_in": "r²SCAN", "starting_structure": "a calculated one from the Alexandria database"}, "ground_state": {"method": "r²SCAN", "program": "dft", "energy_above_hull_meV_per_atom": 37, "magnetic_order": "none"}, "notes_on_the_results": {"notes": ["The plasma frequency is 5.98 eV along c, 5.77 along b and 5.47 along a, with a root mean square of 5.74. On their own k-mesh, these sums have 0.35 states per eV and atom at the Fermi level.", "The resistivity times λ is 12.2 × 10⁻¹⁶ Ω m² along c, 13.1 along b and 14.2 along a, with a harmonic mean of 13.1."]}, "run_times": {"this_property": ["r²SCAN single point with band energies (10 atoms, 240 k-points, bands at 77 k-points): 22 s on 4 vCPUs (AMD EPYC).", "r²SCAN single point with band energies, 10 runs (10 atoms, 240 k-points): from 12 s (bands at 198 k-points) to 33 s (bands at 1,260 k-points) on 16 vCPUs (AMD EPYC), summing to 3.7 min.", "BoltzTraP2, band interpolation and Boltzmann transport, 4 runs (10 atoms, 6 bands): from 11 s (77 irreducible k-points) to 18 s (1,352 irreducible k-points) on 4 vCPUs (AMD EPYC), summing to 51 s.", "BoltzTraP2, band interpolation and Boltzmann transport (10 atoms, 6 bands, 3,780 irreducible k-points): 52 s on 32 vCPUs (AMD EPYC).", "Together these used 92 vCPU-minutes."]}}